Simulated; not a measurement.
{"formula": "Rb2AgNbS4", "space_group": "Fddd", "property": "point defect", "of": {"defect": "Nb vacancy"}, "method": {"name": "r²SCAN+rVV10 supercell at one k-point, searched from several starting structures in PBEsol, corrected for its size, and set against HSE06's band edges", "program": "VASP 6.6.1, with our DFT code for the band edges and the permittivity, and pydefect 0.10.1 for the correction", "known_error": "This sort of defect wasn't checked systematically, but donors' levels deeper than 0.1 eV were 0.4 eV from measured ones on average, and anion vacancies' 0.6 eV, and localised holes were up to 0.8 eV too deep; formation energies were 0.5 eV off for Schottky and Frenkel pairs, nearly all in halides, and a like calculation of neutral oxygen vacancies was 0.8 eV off."}, "notes": ["Charges from +3 to −5 were calculated, in a supercell of 48 atoms whose images lie 11.1 Å apart. There, at one mean-value k-point, away from Γ, VASP relaxed 61 defect structures with PBEsol, and then, with r²SCAN+rVV10, the best at each charge that the defect held. A relaxation stops, often at its first step in the second functional, once it is predicted to gain under 4 meV more in the first or 8 meV in the second, and that gain is counted. One that runs out of steps may have up to 50 meV left. The size correction (after Kumagai and Oba) uses a static permittivity of 5.6 to 7.9 by axis.", "At a charge of −3 or above, the vacancy's holes can bond the anions around it in many ways. So further starting structures brought those anions together, or moved one towards the empty site. The most promising new structures, if any, were also relaxed in r²SCAN+rVV10, and count where it finds them clearly lower. A still lower one isn't ruled out.", "The remaining notes are on the crystal's structure and ground state.", "r²SCAN+rVV10 puts Cu's and Ag's filled d levels too high, so such a compound's gap is typically 0.6 to 1.1 eV too narrow, and can close."], "caution": "Some of these results are doubtful; see the notes after them.", "structure": {"origin_choice": 2, "cell": {"a": 5.906, "b": 13.459, "c": 23.266}, "sites": [["Rb", "16g", 0.125, 0.125, 0.4443], ["Ag", "8a", 0.125, 0.125, 0.125], ["Nb", "8b", 0.125, 0.125, 0.625], ["S", "32h", 0.0917, 0.2737, 0.9322]], "relaxed_in": "r²SCAN+rVV10", "starting_structure": "a measured one from the Crystallography Open Database"}, "values": {"host_band_gap_eV": 3.13, "stable_charges": [1, 0, -1], "further_charges_may_be_stable": true, "transition_levels": [{"charges": "+1/0", "above_valence_band_eV": 1.63, "below_conduction_band_eV": 1.5}, {"charges": "0/-1", "above_valence_band_eV": 1.94, "below_conduction_band_eV": 1.2}], "formation_energy_with_fermi_level_at_valence_band_top_eV": {"+2": 0.6, "+1": -0.04, "0": 1.6, "-1": 3.53, "-3": 10.02, "-4": 13.9}, "formation_energy_with_fermi_level_in_mid_gap_eV": 1.53, "growth_for_these_energies": {"favours_the_defect": "most", "chemical_potentials_from_elements_at_0_K_eV": {"Nb": -4.23}, "in_equilibrium_with": ["solid Rb₃NbS₄ from the Materials Project", "solid Rb₂S₅ from the Materials Project", "solid RbAg₅S₃ from the Materials Project"]}, "opposite_growth": {"chemical_potentials_from_elements_at_0_K_eV": {"Nb": -2.96}, "in_equilibrium_with": ["elemental Ag", "solid Rb₃NbS₄ from the Materials Project", "solid RbNb₂S₄ (structure by analogy)"], "adds_to_formation_energy_eV": 1.27}, "unpaired_electrons": {"+1": 0, "0": 1, "-1": 0}, "capture_of_a_carrier": {"charge_before": 0, "captures": "hole", "zero_phonon_line_eV": 1.63, "relaxation_energy_eV": 1.3, "mean_phonon_energy_meV": 12, "huang_rhys_factor": 108.7, "classical_barrier_to_nonradiative_capture_eV": 0.02, "emission_peak_if_radiative_eV": null, "emission_width_at_300_K_eV": null}}, "ground_state": {"method": "r²SCAN+rVV10", "program": "our DFT code", "energy_above_hull_meV_per_atom": 0, "magnetic_order": "none"}, "notes_on_the_results": {"notes": ["Aligned by the mean electrostatic potential, HSE06's valence-band top lies 0.38 eV below r²SCAN+rVV10's, and its conduction-band bottom 0.31 eV above r²SCAN+rVV10's, whose gap is 2.45 eV with the supercell's settings. Unless it is said below, a deep level stays put while those edges move, so its depth changes by that edge's shift.", "At a charge of −1, its 4 nearest S (at first 2.29 Å away) move about 0.3 Å inwards, and 4 atoms have between them formed 2 S–S bonds of 2.12 Å. At a charge of 0, with one unpaired electron and 80% of the atoms' spin on four S, one S atom nearby moves 1.0 Å, and then has 1 S at 2.06 Å, while 3 other S atoms move 0.8 to 0.9 Å, and 4 atoms have between them formed 2 S–S bonds of 2.06 Å. At a charge of +1, one S atom nearby moves 2.1 Å, and then has 2 S at 2.02 to 2.09 Å, while one other S atom moves 1.4 Å towards the site, and 4 atoms have between them formed 3 S–S bonds of 2.02 to 2.09 Å.", "At a charge of −3 it or the atoms near it can rearrange, but the best such structure that was found misses being stable by 0.22 eV where it comes nearest: its 4 nearest S (at first 2.29 Å away) move by up to 0.7 Å outwards and 0.6 Å inwards, and two S have formed a bond of 2.12 Å.", "The energy for the charge of −2 is that of a trapped hole, with its self-interaction taken out.", "At a charge of 0 the defect can capture a hole from the valence-band top, which frees 1.63 eV. The atoms then move, by 17.9 amu^½ Å in mass-weighted distance, and give 1.30 eV to phonons, so the emission peaks at 0.33 eV. Of that relaxation, 0.13 eV is the correction for the cell's size, mostly for the ions' polarisation beyond it. The motion and its forces are only those within the cell. By the forces that set off that motion, the phonons' mean energy is 12 meV, and so the Huang–Rhys factor is 109. That makes the band 0.29 eV wide at half its height in the cold, and 0.62 eV at 300 K. The two states' parabolas cross 0.02 eV up, which is the classical barrier to capture without light. Any error in HSE06's gap passes into these energies. Stiff modes rule the phonons' mean energy, so the Huang–Rhys factor is a lower bound. By these energies so much of what the capture frees goes to phonons that it would hardly give light, so its peak and width are only for information. In our tests in GaN, this method's emission peaks were 0.15 to 0.9 eV too low.", "With the Fermi level at the conduction-band bottom, Ag on Nb's site and a distant vacancy of Ag together may cost less, so there this vacancy may turn into such a pair.", "With the Fermi level less than 0.04 eV above the valence-band top its energy is below zero, so it would form until it had pushed the Fermi level back.", "At a charge of +2, where it isn't stable, the last carriers may be the band's own, which only so small a cell holds near the defect. The size correction reaches 4.8 eV, so the energy at a charge of −3 and −4 is less sure. Only the nearest neighbours are listed, so longer bonds may be left out. HSE06 often makes so wide a gap too narrow, by a few tenths of an eV or, in the widest, by over 2 eV, so levels may lie further from one edge or both than is given, and one just inside the true gap may be missed. The edges' error also passes into the formation energies of charged states, and of those with a shallow or localised carrier.", "Separate calculations, on this crystal or similar ones, suggest that, at a charge of −2, −3 or −4, the vacancy may have a lower structure than this search found, in which an atom of another element has left its own site for the empty one. So the values that this is estimated to change most aren't given, and others may be off by some tenths of an eV. The other values and notes are for the structures that were found, which may persist behind a barrier that wasn't calculated."]}, "run_times": {"this_property": ["Our DFT code, r²SCAN single point, 2 runs (16 atoms): 11 s (20 k-points) and 24 s (120 k-points) on 4 vCPUs (AMD EPYC).", "Our DFT code, r²SCAN single point with band energies (16 atoms, 20 k-points, bands at 64 k-points): 11 s on 16 vCPUs (AMD EPYC).", "Our DFT code, r²SCAN single point with band energies (16 atoms, 20 k-points, bands at 20 k-points): 22 s on 4 vCPUs (AMD EPYC).", "Our DFT code, HSE06 single point with band energies (16 atoms, 24 k-points, bands at 2 k-points): 3.4 min on 16 vCPUs (AMD EPYC).", "Our DFT code, r²SCAN single point with band energies (16 atoms, 75 k-points, bands at 4 k-points): 19 s on 4 vCPUs (AMD EPYC).", "Our DFT code, r²SCAN DFPT Γ-point phonons, permittivity and Born charges with their ground state (16 atoms, 40 k-points, further k-points of its own for the field's response): 55 s on 16 vCPUs (AMD EPYC).", "pydefect, finite-size charge corrections, 74 runs: 2 to 7 s each on 4 vCPUs, summing to 3.3 min.", "Its runs, timed or not, include those on the perfect crystal, and any on an element, but not those behind its hull of competing phases."]}}